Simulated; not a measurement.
{"fragment": "HCO", "formula": "CHO", "covered_by": "Br*, 7 in the cell, or 6.3 a nm²", "face": "Mo(321)", "about": "Part of a network of reactions for the thermal atomic layer deposition of Mo on itself. The slab was cut from the crystal at rev-vdW-DF2's lattice (a = 3.149 Å), and is 8.2 Å thick, with its lowest 45% of atoms held. It has narrow (110) terraces, between close-packed steps. In rev-vdW-DF2's tests of this slab with Cl, CO and an adatom, a finer k-mesh than the energies' moved an energy of adsorption by up to 0.02 eV (0.9%), a wider cell (where the site was the same) by 0.010 eV (0.5%), and more held layers by 0.007 eV (0.4%), where the percentages are of those energies' mean size.", "method": "Plane-wave PAW DFT in our DFT code. rev-vdW-DF2 made the structures and vibrations, from starts that learned potentials proposed, and r²SCAN+rVV10, optB88-vdW and RPBE are single points on those structures. optB88-vdW is close kin to rev-vdW-DF2, so their agreement shows little. RPBE has no dispersion, so it binds large fragments too weakly, to the slab and to each other. A star marks what is adsorbed. Energies are electronic, with no zero-point energy unless they say so. PET-MAD ran with D3 dispersion. The slab is Mo66, with its lowest 30 atoms held, in a cell of 1.11 nm² by 25 Å, with a dipole correction. Its k-mesh is 2×2 shifted for structures and 3×3 for energies, which are extrapolated from a Gaussian smearing of 0.2 eV. Each energy had a search for lower electronic states. rev-vdW-DF2's also tested for a magnet, and the other methods have spin only where it found one. In a bond or a structure the slab's atoms are marked (s) and the layer's (l), and z is from the slab's highest atom under the layer alone. Atoms count as bonded within 1.22 times the sum of their covalent radii plus 0.1 Å, and hollows of different stacking aren't told apart. Wavenumbers are with the slab held still, so by the reduced mass the stretch of a bond to one of its atoms is too low, by up to about half where that atom is much the lighter. The layer is held still too, so the stretch of a heavy atom's bond to one of its light atoms can be several times too low. The layer's copies are spectators, and whatever the equation names is added to them. Every structure has that same count, which stay whole on the slab but are arranged anew, and its energy is taken against the layer alone, as its own search arranged it, which needn't be the lowest way. What is added can squeeze the spectators into the rest of a small cell, which can cost more than on a wide face at this coverage. Only a metal atom that is added, bare or in a complex, may bond to spectators, and not if one of its ligands is their like. Any other bond to one counts as another species, and so as another step. Whether such a layer would form, or last at a process's temperature, isn't tested here.", "the_layer_alone_in_rev-vdW-DF2": {"copies_by_their_bonds": {"Br to 3 Mo": 4, "Br to 2 Mo": 3}}, "known_errors": ["Against 9 binding energies of H, O and small molecules on Ru, Rh and Ir, derived from measurements, the mean absolute error was 0.33 eV (29% of the mean size) in rev-vdW-DF2, 0.49 (43%) in r²SCAN+rVV10, 0.33 (29%) in optB88-vdW and 0.29 (25%) in RPBE. In rev-vdW-DF2, all of them were too strong. RPBE's error is mostly that of NH₃ and two alkanes, which it binds too weakly or not at all. In rev-vdW-DF2, 7 differences between them of over 0.2 eV (0.61 on average) were 25% off, and 100% had the right sign. So rev-vdW-DF2 missed our pass mark (0.2 eV and 25%, with differences under 50% off and 85% right in sign). Trends between faces are barely tested. No measured case had a halogen, a precursor or a large ligand, or was on Mo or a compound.", "That check is of clean faces. Among spectators only two values were checked, water's binding among O on Ru and CO's barrier to burning among O on Rh (with 0.44 of a layer, against the measured 0.5), and the mean absolute error was 0.18 eV (20% of the mean size) in rev-vdW-DF2, 0.33 (37%) in r²SCAN+rVV10, 0.18 (21%) in optB88-vdW and 0.27 (30%) in RPBE. These are too few for a pass.", "A lower arrangement may exist. A fragment that is no step's reactant has seldom had such a start.", "Of 161 random states and tops on covered faces, a search twice as long from another seed found one lower by over 0.1 eV for 29 (18%), by 1.12 eV at most, and only a higher one for 25. It found one for 1 of the 2 that had none.", "In 14 random cases with no spin in the narrower cells, VASP's r²SCAN+rVV10 gave the saddles' heights over their two ends within 0.008 eV of this program's on average (1.0% of their mean size), and 0.04 eV at worst."], "search": "The learned potential PET-MAD relaxed 68 starts, and then 32 changes to the lowest. Some were set aside, as it bonded to a spectator (10 starts); it broke up (6 starts). Another learned potential relaxed the lowest again. DFT relaxed 5 of the proposed structures.", "reaction": "CH4(g) + H2O(g) → HCO* + 2.5 H2(g)", "its_energy_eV": {"covered": {"rev-vdW-DF2": 0.82, "r²SCAN+rVV10": 0.91, "optB88-vdW": 0.84, "RPBE": 1.76, "range": "0.94 eV, 87% of their mean size (0.09 eV without RPBE)", "signs": "agree"}, "clean": {"rev-vdW-DF2": 0.19, "r²SCAN+rVV10": 0.21, "optB88-vdW": 0.16, "RPBE": 0.89}}, "rise_from_the_clean_face_eV": {"rev-vdW-DF2": 0.64, "r²SCAN+rVV10": 0.7, "optB88-vdW": 0.68, "RPBE": 0.87, "range": "0.23 eV, 32% of their mean size (0.06 eV without RPBE)", "signs": "agree"}, "in_rev-vdW-DF2": {"bonded": "C to 3 Mo; O to 2 Mo", "bonded_on_the_clean_face": "C to 3 Mo; O to 2 Mo", "bonds_to_the_slab_Å": {"C1–Mo(s)": [2.15, 2.32, 2.33], "O3–Mo(s)": [2.08, 2.09]}, "own_bonds_Å": {"C1–H2": 1.1, "C1–O3": 1.43}, "bader_charge_e": -1.11, "bader_charges_e": {"C1": -0.14, "H2": 0.06, "O3": -1.03}, "work_function_eV": {"the_layer_alone": 4.72, "with_it": 4.81}, "wavenumbers_cm-1": "198 341 382 425 505 718 857 1198 2946", "to_the_nearest_spectators_Å": ["O3–Br(l) 3.16", "O3–Br(l) 3.20", "C1–Br(l) 3.29"], "structure_Å": "C1 0.00 0.00 0.90; H2 -0.18 -0.65 1.78; O3 0.48 1.26 1.37; Mo(s) 0.88 -1.36 -0.76; Mo(s) -1.27 0.25 -0.81; Mo(s) 2.00 0.81 0.04; Mo(s) -0.18 2.68 -0.02; Br(l) -0.72 4.09 2.12; Br(l) 3.28 -0.02 2.22; Br(l) -3.26 0.46 0.98"}, "run_times": ["a search for a fragment's layers with the learned potential PET-MAD (80 atoms): 1,200 s on 16 vCPUs (AMD EPYC).", "anneals by molecular dynamics, and relaxations with a learned potential, and not DFT (73 atoms): 96 s on one shared H100.", "relaxations with a learned potential, and not DFT, 2 runs (73 to 76 atoms): 1 to 3 s each on one shared H100.", "rev-vdW-DF2 relaxation of a slab in our DFT code, 9 runs (73 to 76 atoms): 66 to 181 s each on 16 vCPUs (AMD EPYC, Intel Xeon).", "rev-vdW-DF2 single point on a slab in our DFT code, with a search for lower electronic states, 3 runs (73 to 76 atoms): 28 to 736 s each on 16 vCPUs (AMD EPYC, Intel Xeon).", "a search for a fragment's poses with the learned potential PET-MAD (69 atoms): 143 s on 16 vCPUs (Intel Xeon).", "a search for a fragment's poses among spectators with the learned potential PET-MAD (76 atoms): 206 s on 16 vCPUs (Intel Xeon).", "r²SCAN+rVV10 single point on a slab in our DFT code, with a search for lower electronic states, 2 runs (73 to 76 atoms): 171 to 178 s each on 16 vCPUs (AMD EPYC).", "optB88-vdW single point on a slab in our DFT code, with a search for lower electronic states, 2 runs (73 to 76 atoms): 58 to 124 s each on 16 vCPUs (AMD EPYC, Intel Xeon).", "RPBE single point on a slab in our DFT code, with a search for lower electronic states, 2 runs (73 to 76 atoms): 46 to 48 s each on 16 vCPUs (AMD EPYC).", "rev-vdW-DF2 force constants of an adsorbate by finite differences in our DFT code (76 atoms): 348 s on 16 vCPUs (AMD EPYC)."]}